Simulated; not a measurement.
{"formula": "Co2PdSn4Se12", "space_group": "C2/m", "property": "orbital make-up of the electronic states", "method": {"name": "r²SCAN+rVV10, with Löwdin's projections of the states", "program": "our DFT code", "known_error": "In our tests on 61 crystals, our DFT code and VASP agreed within 0.05 eV on a centre and 1 point on a share nine times in ten, but another choice of orbitals often changes a share by 10 to 60% of itself, and typically moves a centre by 0.1 eV, or by 0.3 for an early metal's d and 0.7 for a metal's p."}, "notes": ["Our DFT code projects the states on free atoms' orbitals, made orthogonal by Löwdin's method, and our own script averages over energy, so counts and shares are approximate.", "A shell's centre is the mean energy of the middle 80% of its filled states, over all its element's atoms, and its marks are the means around their 10% and 90% points. Its count includes its share of the bonds, so a formally empty shell has one too.", "Energies are from the valence-band top, and states are counted down to −12 eV, or −17 for Sn 5s, Sn 5p and Se 4p. A shell may have gaps between its marks, so its centre is a mean and needn't be a level. Weight in a distant band can pull a mark far out, and the centre too.", "The shares of the highest filled and the lowest empty state are means over any states that are degenerate with them. Those within 0.3 eV can differ, since a flatter band nearby can outweigh that state.", "The rest of the states lies in shells that aren't named, such as most elements' outer s, or in no orbital, as between the atoms. Most metals' empty p shells aren't projected on, so their neighbours' counts and shares take in part of that weight.", "These states are calculated without spin–orbit coupling, which would split Se 4p and Sn 5p.", "The remaining notes are on the crystal's structure and ground state.", "r²SCAN+rVV10 can choose the wrong magnetic order, or give one to a crystal that really has none."], "caution": "The crystal's structure or ground state is in some doubt; see the notes after the results.", "values": {"filled_shells": {"Co 3d": {"electrons_per_atom": 7.7, "centre_eV": -1.62, "lower_mark_eV": -3.4, "upper_mark_eV": -0.7}, "Pd 4d": {"electrons_per_atom": 9.0, "centre_eV": -3.11, "lower_mark_eV": -5.0, "upper_mark_eV": -1.7}, "Sn 5s": {"electrons_per_atom": 1.3, "centre_eV": -8.15, "lower_mark_eV": -14.2, "upper_mark_eV": -4.4}, "Sn 5p": {"electrons_per_atom": 2.1, "centre_eV": null, "lower_mark_eV": null, "upper_mark_eV": -2.1}, "Se 4p": {"electrons_per_atom": 4.4, "centre_eV": -3.02, "lower_mark_eV": -5.8, "upper_mark_eV": -0.9}}, "shares_within_0.3_eV_of_the_valence_band_top_percent": {"Se 4p": 74, "Co 3d": 22, "Sn 5p": 1, "the rest": 3}, "shares_within_0.3_eV_of_the_conduction_band_bottom_percent": {"Se 4p": 43, "Co 3d": 33, "Pd 4d": 7, "Sn 5s": 6, "Sn 5p": 2, "the rest": 8}, "shares_of_the_highest_filled_state_percent": {"Se 4p": 88, "Co 3d": 8, "Sn 5p": 1, "the rest": 3}, "shares_of_the_lowest_empty_state_percent": {"Se 4p": 41, "Co 3d": 30, "Sn 5s": 11, "Pd 4d": 9, "Sn 5p": 1, "the rest": 8}}, "structure": {"cell": {"a": 12.328, "b": 3.697, "c": 20.882, "beta": 102.02}, "sites": [["Co", "4i", 0.0726, 0, 0.2722], ["Pd", "2a", 0, 0, 0], ["Sn", "4i", 0.3078, 0, 0.5791], ["Sn", "4i", 0.4672, 0, 0.1233], ["Se", "4i", 0.0368, 0, 0.3764], ["Se", "4i", 0.1206, 0, 0.1137], ["Se", "4i", 0.1611, 0, 0.9454], ["Se", "4i", 0.3018, 0, 0.7089], ["Se", "4i", 0.3523, 0, 0.457], ["Se", "4i", 0.4416, 0, 0.2411]], "relaxed_in": "r²SCAN+rVV10", "starting_structure": "a calculated one from the Open Quantum Materials Database"}, "ground_state": {"method": "r²SCAN+rVV10", "program": "our DFT code", "energy_above_hull_meV_per_atom": 118, "magnetic_order": "antiferromagnetic", "kind_of_order_is_decided_in_this_method": false}, "notes_on_the_results": {"notes": ["Part of Sn 5p lies far down, among the s bands, which pull its lower mark down to −13.7 eV, and can pull its centre too, which comes out at −5.89 eV, so neither is given as a value.", "The remaining notes are on the crystal's structure and ground state.", "The magnetic order is undecided, since the lowest states are too close to rank with confidence.", "The ground state's band edges weren't searched for again with spin–orbit coupling, so its gap with that may be too wide.", "In r²SCAN+rVV10, a gap as narrow as this crystal's is often half the real one, or less."]}, "run_times": {"this_property": ["Our DFT code, r²SCAN+rVV10 single point with density of states (38 atoms, 60 k-points, 216-point k-mesh for the density of states, spin-polarised): 16 min on 16 vCPUs (AMD EPYC).", "Our DFT code, r²SCAN+rVV10 single point with density of states (38 atoms, 126 k-points, 216-point k-mesh for the density of states, spin-polarised): 37 min on 32 vCPUs (Intel Xeon).", "Together these used 24 vCPU-hours."]}}